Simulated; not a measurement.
{"formula": "SeS2", "space_group": "P1", "property": "Raman spectrum", "method": {"name": "harmonic modes at Γ, from force constants by displacements in r²SCAN+rVV10, and Born charges and Raman tensors by perturbation theory in r²SCAN, with Placzek's formula for a powder's areas at 532 nm and 300 K, off resonance", "program": "The DFT code, with our own scripts for the modes, their symmetries and their areas", "known_error": "In our tests on 40 insulators, half of 110 measured Raman lines were met within 1.4%, and nine in ten within 7%; the line of largest area was the one that is measured strongest in 8 of 10 crystals (whose spectra we took from memory), and no efficiency was set against a measured one."}, "notes": ["Strongest means of largest area. Widths aren't calculated, and a narrow line may stand taller.", "Only a few kinds of bond are examined in naming a mode's motion, so it may also stretch others.", "Polar modes are given at their transverse frequencies, with only the Raman area that is scattered within about 15 cm⁻¹ of those. Their longitudinal and oblique waves scatter at other frequencies, and are left out of the lines, the total and the shares.", "Wavevectors q are in the reciprocal axes of the conventional cell.", "The remaining notes are on the crystal's structure and ground state.", "The gap in r²SCAN+rVV10 is typically 20 to 30% too narrow, by our tests."], "caution": "Some of these results are doubtful; see the notes after them.", "values": {"lines_allowed_by_symmetry": 15, "strongest_line_cm-1": 181, "strongest_line_percent_of_area": 20, "strongest_line_efficiency_1e-9_per_cm_per_sr": 2100, "total_efficiency_1e-9_per_cm_per_sr": 10000, "lines": [{"frequency_cm-1": 33, "symmetry": "A", "area_percent_of_strongest": null, "kinetic_energy_and_motion": "S 63%, Se 37%"}, {"frequency_cm-1": 64, "symmetry": "A", "area_percent_of_strongest": 9, "kinetic_energy_and_motion": "Se 74%, S 26%"}, {"frequency_cm-1": 80, "symmetry": "A", "area_percent_of_strongest": 66, "kinetic_energy_and_motion": "S 57%, Se 43%"}, {"frequency_cm-1": 98, "symmetry": "A", "area_percent_of_strongest": 43, "kinetic_energy_and_motion": "S 88%"}, {"frequency_cm-1": 112, "symmetry": "A", "area_percent_of_strongest": 31, "kinetic_energy_and_motion": "S 62%, Se 38%"}, {"frequency_cm-1": 171, "symmetry": "A", "area_percent_of_strongest": 11, "kinetic_energy_and_motion": "S 58%, Se 42%"}, {"frequency_cm-1": 181, "symmetry": "A", "area_percent_of_strongest": 100, "kinetic_energy_and_motion": "S 65%, Se 35%"}, {"frequency_cm-1": 207, "symmetry": "A", "area_percent_of_strongest": 64, "kinetic_energy_and_motion": "S 80%, Se 20%"}, {"frequency_cm-1": 250, "symmetry": "A", "area_percent_of_strongest": 20, "kinetic_energy_and_motion": "Se 67%, S 33%"}, {"frequency_cm-1": 261, "symmetry": "A", "area_percent_of_strongest": 8, "kinetic_energy_and_motion": "S 83%, Se 17%"}, {"frequency_cm-1": 347, "symmetry": "A", "area_percent_of_strongest": 56, "kinetic_energy_and_motion": "S 78%, Se 22%"}, {"frequency_cm-1": 349, "symmetry": "A", "area_percent_of_strongest": 15, "kinetic_energy_and_motion": "S 77%, Se 23%"}, {"frequency_cm-1": 399, "symmetry": "A", "area_percent_of_strongest": 14, "kinetic_energy_and_motion": "S 96%; stretches S–S"}, {"frequency_cm-1": 454, "symmetry": "A", "area_percent_of_strongest": 28, "kinetic_energy_and_motion": "S 99%; stretches S–S"}, {"frequency_cm-1": 461, "symmetry": "A", "area_percent_of_strongest": 37, "kinetic_energy_and_motion": "S 99%; stretches S–S"}], "optical_modes_by_where_symmetry_allows_them": {"Raman and infrared": "15A"}, "mean_electronic_permittivity": 5.18}, "structure": {"cell": {"a": 4.532, "b": 6.285, "c": 6.257, "alpha": 78.89, "beta": 88.56, "gamma": 69.65}, "sites": [["Se", "1a", 0, 0, 0], ["Se", "1a", 0.0176, 0.0066, 0.3744], ["S", "1a", 0.1636, 0.3077, 0.3815], ["S", "1a", 0.5703, 0.2996, 0.8747], ["S", "1a", 0.7155, 0.5695, 0.7451], ["S", "1a", 0.752, 0.5701, 0.4123]], "relaxed_in": "r²SCAN+rVV10", "starting_structure": "a calculated one from the Alexandria database"}, "ground_state": {"method": "r²SCAN+rVV10", "program": "dft", "energy_above_hull_meV_per_atom": 45, "magnetic_order": "none"}, "notes_on_the_results": {"notes": ["Its lines under 50 cm⁻¹ aren't counted among the strongest, in the shares or in the efficiencies. They lie close to the laser's own line, and their areas go nearly as the inverse square of an unsure frequency. As calculated, and in percent of the strongest line above 50 cm⁻¹, the area is 18 at 33 cm⁻¹.", "The line at 80 cm⁻¹ is 66% as strong as the strongest, so the calculation's error could make them change places.", "In the vibration at 181 cm⁻¹, with the largest move of an atom taken as 0.1 Å, the first-order changes of length include 0.00 to +0.02 Å for S–S (2.05 to 2.08 Å long, and changing most at 2.08) and +0.06 Å for Se–Se (2.36 Å long).", "For the three strongest lines above 50 cm⁻¹, the sites with at least 15% of the kinetic energy are: Se2 (28%), S2 (22%), S4 (17%) and S3 (15%) in the A line at 181 cm⁻¹; Se2 (35%) and S3 (34%) in the A line at 80 cm⁻¹; S3 (25%), S4 (24%) and S1 (17%) in the A line at 207 cm⁻¹. An element's sites are numbered in the structure's order.", "With a least direct gap of only 2.27 eV in r²SCAN+rVV10, the Raman strengths are rough, and in our test a gap of 1.2 eV gave ZnO the wrong strongest line. They grow fast as a gap narrows, so any error in the gap shows in them, and a laser of 2.33 eV that is near the real gap, or above it, gives other strengths, by resonance.", "Its harmonic spectrum, by frozen waves, has a mode of 32i cm⁻¹ at q = (1/2, 0, 0), so the crystal may distort at 0 K, and all of this is for the undistorted structure."]}, "run_times": {"this_property": ["r²SCAN+rVV10 finite-difference Γ-point phonons with their ground state (6 atoms, 96 k-points): 47 s on 16 vCPUs (AMD EPYC).", "r²SCAN DFPT permittivity and Born charges with their ground state (6 atoms, 96 k-points, further k-points of its own for the field's response): 19 s on 16 vCPUs (AMD EPYC).", "r²SCAN DFPT Raman tensors and χ⁽²⁾ with their ground state (6 atoms, 80 k-points, 175-point k-mesh for the density and further k-points of its own for the field's response): 60 s on 16 vCPUs (AMD EPYC).", "Together these used 34 vCPU-minutes."]}}